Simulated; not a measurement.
{"formula": "C12H24B2F8GdNa5O21", "space_group": "R32", "property": "electric field gradients and quadrupole couplings", "method": {"name": "r²SCAN+rVV10", "program": "dft", "known_error": "In our tests on 74 crystals, none a known magnet or with a U, 83 quadrupole couplings lay typically 10% from the measured ones, but small ones can be far off, and in four salts with nearly degenerate d orbitals Fe's Mössbauer splittings were mostly 1.6 to 3 times too large."}, "notes": ["The gradients are for atoms at rest. Vzz is the tensor's principal value of largest size. A coupling is the size of eQVzz/h, for the isotope's tabulated quadrupole moment Q (Stone, IAEA, INDC(NDS)-0833, 2021). A site's number counts its element's sites in the structure's order.", "Spin–orbit coupling is left out, which can move the gradients at and beside Gd. In our tests it moved some heavy elements' by next to nothing, and Bi's in Bi₂Se₃ by over half.", "The gradient at Gd is less sure than the known error says: in our tests on three metals, Gd's was 0.4 to 1.6 times the measured one.", "The gradients are those of the magnetic state, whose order, uneven filling of the orbitals or slight distortion can give a site a gradient or an asymmetry that the structure's symmetry forbids. Where it makes a site's atoms differ, the largest is given. An NQR line leaves out the hyperfine field of that order, which would split it.", "Our tests had no ²H. Where water or a CH₃, NH₃ or NH₄ group turns, a measured coupling is an average, and can be far smaller.", "The remaining notes are on the crystal's structure and ground state.", "The gap in r²SCAN+rVV10 is typically 20 to 30% too narrow, by our tests.", "r²SCAN+rVV10 can choose the wrong magnetic order, or give one to a crystal that really has none."], "caution": "Some of these results are doubtful; see the notes after them.", "structure": {"cell": {"a": 9.364, "c": 28.009}, "sites": [["Na", "6c", 0, 0, 0.3078], ["Na", "9d", 0.6936, 0, 0], ["Gd", "3b", 0, 0, 0.5], ["H", "18f", 0.0152, 0.4249, 0.4462], ["H", "18f", 0.0135, 0.1621, 0.1802], ["H", "18f", 0.0235, 0.402, 0.2981], ["H", "18f", 0.1108, 0.206, 0.6065], ["B", "6c", 0, 0, 0.0658], ["C", "18f", -0.0045, 0.5141, 0.1005], ["C", "18f", 0.0342, 0.2728, 0.1994], ["O", "9e", 0.2646, 0, 0.5], ["O", "18f", 0.0263, 0.8282, 0.4426], ["O", "18f", 0.0709, 0.2237, 0.6374], ["O", "18f", 0.0694, 0.8313, 0.2667], ["F", "6c", 0, 0, 0.1153], ["F", "18f", 0.0726, 0.163, 0.9514]], "relaxed_in": "r²SCAN+rVV10", "starting_structure": "a measured one from the Crystallography Open Database"}, "values": {"sites": {"Na1": {"Vzz_1e21_V_per_m2": -0.071, "asymmetry": 0.0, "isotope": "23Na", "quadrupole_coupling_size_MHz": 0.178, "highest_NQR_line_MHz": 0.089}, "Na2": {"Vzz_1e21_V_per_m2": -1.16, "asymmetry": 0.84, "isotope": "23Na", "quadrupole_coupling_size_MHz": 2.93, "highest_NQR_line_MHz": 1.63}, "Gd": {"Vzz_1e21_V_per_m2": -1.15, "asymmetry": 0.0, "isotope": "155Gd", "quadrupole_coupling_size_MHz": 35.4, "highest_NQR_line_MHz": 17.7}, "H1": {"Vzz_1e21_V_per_m2": 2.57, "asymmetry": 0.08, "isotope": "2H", "quadrupole_coupling_size_MHz": 0.177, "highest_NQR_line_MHz": 0.136}, "H2": {"Vzz_1e21_V_per_m2": 2.6, "asymmetry": 0.08, "isotope": "2H", "quadrupole_coupling_size_MHz": 0.18, "highest_NQR_line_MHz": 0.139}, "H3": {"Vzz_1e21_V_per_m2": 4.28, "asymmetry": 0.12, "isotope": "2H", "quadrupole_coupling_size_MHz": 0.296, "highest_NQR_line_MHz": 0.231}, "H4": {"Vzz_1e21_V_per_m2": 3.05, "asymmetry": 0.14, "isotope": "2H", "quadrupole_coupling_size_MHz": 0.211, "highest_NQR_line_MHz": 0.165}, "B": {"Vzz_1e21_V_per_m2": -0.188, "asymmetry": 0.0, "Vzz_axis": "along c (towards a neighbouring F)", "isotope": "11B", "quadrupole_coupling_size_MHz": 0.184, "highest_NQR_line_MHz": 0.092}, "C1": {"Vzz_1e21_V_per_m2": 3.84, "asymmetry": 0.36}, "C2": {"Vzz_1e21_V_per_m2": 4.28, "asymmetry": 0.14}, "O1": {"Vzz_1e21_V_per_m2": -19.8, "asymmetry": 0.8, "isotope": "17O", "quadrupole_coupling_size_MHz": 12.2, "highest_NQR_line_MHz": 3.34}, "O2": {"Vzz_1e21_V_per_m2": -10.9, "asymmetry": 0.89, "isotope": "17O", "quadrupole_coupling_size_MHz": 6.77, "highest_NQR_line_MHz": 1.82}, "O3": {"Vzz_1e21_V_per_m2": -14.6, "asymmetry": 0.82, "isotope": "17O", "quadrupole_coupling_size_MHz": 9.07, "highest_NQR_line_MHz": 2.47}, "O4": {"Vzz_1e21_V_per_m2": -13.2, "asymmetry": 0.43, "isotope": "17O", "quadrupole_coupling_size_MHz": 8.2, "highest_NQR_line_MHz": 2.38}, "F1": {"Vzz_1e21_V_per_m2": 14.6, "asymmetry": 0.0}, "F2": {"Vzz_1e21_V_per_m2": 14.4, "asymmetry": 0.12}}}, "ground_state": {"method": "r²SCAN+rVV10", "program": "dft", "energy_above_hull_meV_per_atom": 116, "magnetic_order": "ferromagnetic", "kind_of_order_is_decided_in_this_method": false}, "notes_on_the_results": {"notes": ["By Löwdin's projections, B's p orbital along the axis of Vzz holds 0.51 electrons, and the two across it 0.51 each on average. These counts move charge from anions to cations, so they compare only between sites with like neighbours, and to about 0.03 electron. In our tests an imbalance of under 0.2 electron followed the gradient poorly.", "Where the asymmetry is near 1, Vzz's sign and axis say little.", "The remaining notes are on the crystal's structure and ground state.", "Its volume ends 7% smaller than in the measured structure from which it began.", "The magnetic order is undecided, since the lowest states are too close to rank with confidence. The spins lie 9.4 Å or more apart and hardly couple, so they would be paramagnetic at all but the lowest temperatures."]}, "run_times": {"this_property": ["r²SCAN+rVV10 single point with electric field gradients (73 atoms, 4×4×4 k-mesh, spin-polarised): 3.3 min on 16 vCPUs (AMD EPYC).", "r²SCAN+rVV10 single point (73 atoms, 4×4×4 k-mesh, spin-polarised): 3.0 min on 16 vCPUs (AMD EPYC).", "Together these used 1.7 vCPU-hours."]}}